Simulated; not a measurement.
{"formula": "Sc6Pd5Si", "space_group": "Cmmm", "property": "orbital make-up of the electronic states", "method": {"name": "r²SCAN, with Löwdin's projections of the states", "program": "our DFT code", "known_error": "In our tests on 61 crystals, our DFT code and VASP agreed within 0.05 eV on a centre and 1 point on a share nine times in ten, but another choice of orbitals often changes a share by 10 to 60% of itself, and typically moves a centre by 0.1 eV, or by 0.3 for an early metal's d and 0.7 for a metal's p."}, "notes": ["Our DFT code projects the states on free atoms' orbitals, made orthogonal by Löwdin's method, and our own script averages over energy, so counts and shares are approximate.", "A shell's centre is the mean energy of the middle 80% of its filled states, over all its element's atoms, and its marks are the means around their 10% and 90% points. Its count includes its share of the bonds, so a formally empty shell has one too.", "Energies are from the Fermi level, and states are counted down to −12 eV, or −17 for Sc 3d and Si 3p. A shell may have gaps between its marks, so its centre is a mean and needn't be a level. Weight in a distant band can pull a mark far out, and the centre too.", "Densities of states are of both spins, and are converged to about 5%, except beside narrow peaks and in dips. Those at the Fermi level are averaged over about 0.1 eV, so beside a steep edge they take in its tail.", "The rest of the states lies in shells that aren't named, such as most elements' outer s, or in no orbital, as between the atoms. Most metals' empty p shells aren't projected on, so their neighbours' counts and shares take in part of that weight.", "The d shell of Sc is wide enough to take in part of the neighbours' states, so its weight in the filled states and at the Fermi level can be too high."], "structure": {"cell": {"a": 4.66, "b": 13.988, "c": 6.588}, "sites": [["Sc", "4k", 0, 0, 0.2487], ["Sc", "8n", 0, 0.3333, 0.2496], ["Pd", "2b", 0.5, 0, 0], ["Pd", "4i", 0, 0.1672, 0], ["Pd", "4j", 0, 0.166, 0.5], ["Si", "2c", 0.5, 0, 0.5]], "relaxed_in": "r²SCAN", "starting_structure": "a calculated one from the Alexandria database"}, "values": {"filled_shells": {"Sc 3d": {"electrons_per_atom": 1.8, "centre_eV": -2.4, "lower_mark_eV": -4.6, "upper_mark_eV": -0.3}, "Pd 4d": {"electrons_per_atom": 9.3, "centre_eV": -3.63, "lower_mark_eV": -4.5, "upper_mark_eV": -2.5}, "Si 3p": {"electrons_per_atom": 3.4, "centre_eV": -2.81, "lower_mark_eV": -4.9, "upper_mark_eV": -0.6}}, "states_at_the_fermi_level_per_eV_per_atom": 0.6, "mean_states_per_eV_per_atom_in_ranges_from_the_fermi_level": {"−1.5 to 0 eV": 0.51, "−0.3 to 0 eV": 0.61, "0 to 0.3 eV": 0.53, "0 to 1.5 eV": 1.08}, "shares_at_the_fermi_level_percent": {"Sc 3d": 55, "Pd 4d": 15, "Si 3p": 6, "the rest": 24}, "states_at_the_fermi_level_per_eV_per_atom_of_its_element": {"Sc 3d": 0.66, "Pd 4d": 0.22, "Si 3p": 0.45}}, "ground_state": {"method": "r²SCAN", "program": "our DFT code", "energy_above_hull_meV_per_atom": 38, "magnetic_order": "none"}, "notes_on_the_results": {"notes": ["Within 1.5 eV of the Fermi level the density of states, per eV and atom and averaged over about 0.1 eV, is highest (1.55) at +1.40 eV. Within 1.5 eV of the Fermi level it is lowest (0.41) at −0.95 eV."]}, "run_times": {"this_property": ["Our DFT code, r²SCAN single point with density of states (12 atoms, 384 k-points, 2,250-point k-mesh for the density of states): 45 s on 16 vCPUs (AMD EPYC)."]}}